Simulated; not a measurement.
{"fragment": "SiN", "formula": "SiN", "face": "RhAl(110)", "about": "Part of a survey of atoms and small clusters of C, B, Si and P, some with N or O, which a precursor or co-reactant might leave in the thermal atomic layer deposition of RhAl on itself. The slab was cut from the crystal at rev-vdW-DF2's lattice (a = 2.990 Å), and is 6.4 Å thick, with its lowest 50% of atoms held and Al and Rh outermost. In rev-vdW-DF2 it had the lowest surface energy of 8 endings of 5 low-index faces that aren't polar, each in its smallest cell, at chemical potentials midway between those of the film's equilibria with its two neighbouring solids. In rev-vdW-DF2's tests of this slab with Cl, CO and an adatom, a finer k-mesh than the energies' moved an energy of adsorption by up to 0.04 eV (2.3%), a wider cell (where the site was the same) by 0.009 eV (0.5%), and more held layers by 0.06 eV (3.7%), where the percentages are of those energies' mean size.", "method": "Plane-wave PAW DFT. rev-vdW-DF2 made the structures and vibrations, from starts that learned potentials proposed, and r²SCAN+rVV10, optB88-vdW and RPBE are single points on those structures. optB88-vdW is close kin to rev-vdW-DF2, so their agreement shows little, and RPBE has no dispersion, so it binds large fragments too weakly. A star marks what is adsorbed. Each fragment is alone in its cell on a clean face, where a film that grows is crowded and rough. Energies are electronic, with no zero-point energy unless they say so. The slab is Al32Rh32, with its lowest 32 atoms held, in a cell of 1.01 nm² by 22.5 Å, with a dipole correction. Its k-mesh is 2×2 shifted for structures and 3×3 for energies, which are extrapolated from a Gaussian smearing of 0.2 eV. Each energy had a search for lower electronic states. rev-vdW-DF2's also tested for a magnet, and the other methods have spin only where it found one. Free molecules and solids were relaxed in rev-vdW-DF2 too, in cells and meshes of their own, and each method has one cutoff for them and the slab. Atoms count as bonded within 1.22 times the sum of their covalent radii plus 0.1 Å, and hollows of different stacking aren't told apart. Wavenumbers are with the slab held still, so by the reduced mass the stretch of a bond to one of its atoms is too low, by up to about half where that atom is much the lighter.", "search": "The learned potential PET-MAD relaxed 40 starts, which were made by docking it at random sites. It then tried 16 changes to the lowest. Another learned potential relaxed 48 more starts. DFT relaxed 2 of the proposed structures.", "known_errors": ["Against 9 binding energies of H, O and small molecules on Ru, Rh and Ir, derived from measurements, the mean absolute error was 0.33 eV (29% of the mean size) in rev-vdW-DF2, 0.49 (43%) in r²SCAN+rVV10, 0.33 (29%) in optB88-vdW and 0.29 (25%) in RPBE. In rev-vdW-DF2, all of them were too strong. RPBE's error is mostly that of NH₃ and two alkanes, which it binds too weakly or not at all. In rev-vdW-DF2, 7 differences between them of over 0.2 eV (0.61 on average) were 25% off, and 100% had the right sign. So rev-vdW-DF2 missed our pass mark (0.2 eV and 25%, with differences under 50% off and 85% right in sign). Trends between faces are barely tested. No measured case had a halogen, a precursor or a large ligand, or was on Mo or a compound.", "No measured case had B, Si, P, a bare cluster or a C–C scission, and the error in an energy of formation grows with each atom.", "A random 75 early fragments were searched again, about three times as hard and from another seed. In rev-vdW-DF2 that found a state over 0.1 eV lower (3% of a mean formation energy) in 6 of them, by at most 0.8 eV. The larger ones among them had had about 50 to 65 starts on PET-MAD, where later ones have 112."], "formation_energy_eV": {"reaction": "NH3(g) + SiH4(g) → SiN* + 3.5 H2(g)", "rev-vdW-DF2": -0.11, "r²SCAN+rVV10": 0.07, "optB88-vdW": -0.12, "RPBE": 0.62, "range": "0.74 eV, 322% of their mean size (0.19 eV without RPBE)", "signs": "differ"}, "in_rev-vdW-DF2": {"bonded": "N to 2 Al and 1 Rh; Si to 1 Al and 2 Rh", "bonds_to_the_slab_Å": {"N1–Al(s)": [1.96, 1.98], "N1–Rh(s)": [2.25], "Si2–Rh(s)": [2.42, 2.47], "Si2–Al(s)": [2.67]}, "own_bonds_Å": {"N1–Si2": 1.75}, "bader_charge_e": -0.97, "bader_charges_e": {"N1": -2.02, "Si2": 1.05}, "work_function_eV": {"clean": 5.05, "with_it": 4.95}, "d_band_centre_of_the_bonded_atoms_when_clean_eV": -1.61, "largest_move_of_a_slab_atom_Å": 0.27, "wavenumbers_cm-1": "170 213 248 349 403 738", "poses_and_their_eV_above_it_on_the_structures_mesh": [["N to 2 Al and 1 Rh; Si to 1 Al and 2 Rh", 0.0], ["N to 1 Al and 2 Rh; Si to 1 Al and 2 Rh", 0.08]], "structure_Å": "N1 0.00 0.00 1.26; Si2 1.65 0.27 1.77; Al(s) -1.39 -0.92 0.22; Al(s) 0.12 1.48 -0.05; Rh(s) 1.26 -1.14 -0.21; Rh(s) 2.80 1.33 -0.07"}, "run_times": ["a search for a fragment's poses with the learned potential PET-MAD (66 atoms): 55 s on 16 vCPUs (Intel Xeon).", "relaxations with a learned potential, and not DFT (66 atoms): 6 s on one shared H100.", "rev-vdW-DF2 relaxation of a slab, 3 runs (64 to 66 atoms): 21 to 85 s each on 16 vCPUs (AMD EPYC, Intel Xeon).", "rev-vdW-DF2 single point on a slab, with a search for lower electronic states, 4 runs (64 to 66 atoms): 12 to 139 s each on 16 vCPUs (AMD EPYC).", "r²SCAN+rVV10 single point on a slab, with a search for lower electronic states, 2 runs (64 to 66 atoms): 55 to 82 s each on 16 vCPUs (AMD EPYC).", "optB88-vdW single point on a slab, with a search for lower electronic states, 2 runs (64 to 66 atoms): 19 to 41 s each on 16 vCPUs (AMD EPYC).", "RPBE single point on a slab, with a search for lower electronic states, 2 runs (64 to 66 atoms): 16 to 27 s each on 16 vCPUs (AMD EPYC, Intel Xeon).", "rev-vdW-DF2 force constants of an adsorbate by finite differences in the DFT code (66 atoms): 364 s on 16 vCPUs (Intel Xeon)."]}